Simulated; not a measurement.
{"material": "amorphous SiO₂/largely crystalline HfO₂ with an oxide layer of 50% Nb and 50% Tm, at 10.9×10¹⁴ cations/cm²", "family": "thinner and thicker dipole layers between amorphous silica and largely crystalline hafnia", "design": {"dopant": "Nb", "codopant": "Tm", "share": 50, "cations": 12}, "added_cations_1e14_per_cm2": {"Nb": 5.44, "Tm": 5.44}, "method": "Learned potentials made this structure. NEP89 quenched the two films, and PET-MAD relaxed them, and then, with every mass set to 25 u, melted the middle of the stack at 5000 K, held it at 3200 K for 4.5 ps, cooled it to 1400 K in 9 ps and then to 100 K, and relaxed it. r²SCAN in our DFT code at 500 eV (PAW, Γ point, dipole correction) then relaxed it for up to 12 steps, towards 0.12 eV/Å. Atoms tagged 0 stayed where the potentials put them, and those tagged 2 moved as one body. The undoped stacks' and crystalline oxides' values were calculated beforehand in our DFT code, with the same PAW files. A threshold shift is the vacuum step of a blank, which is the same stack with a layer of HfO₂, less this stack's. The learned potential is poor for open 4f shells, so it melted Lu in place of Tm, and only the DFT relaxation tells the two apart. There Tm is trivalent, with its 4f electrons held in the core, so their levels are left out of the gap. The blank's layer has as many cations as this one. What HSE06 adds to the blank is taken from a blank with eight. No cell was tested for whether bonds still join the silica to the hafnia.", "check_against_measurements": {"summary": "At these doses this method failed its check, on La, Al and Y. With 4 cations their shifts from the blank were 0.165 V off (root mean square), where predicting no shift gives 0.166, and with 12 they were 0.37 V off, against 0.29. From the stack with no layer, which wasn't the check's zero, they were 0.05 and 0.20 V off. At both doses the three came out in the measured order, and differences between them were 0.04 and 0.31 V off, against 0.26 and 0.47 for predicting none. The measured values were interpolated or scaled from other doses. The other elements, and the gap, thickness and energy, are unchecked.", "properties": {}}, "limits": "There is no silicon channel, gate metal or fixed charge, and the layer was put at the interface by hand. The potentials have no explicit long-range electrostatics. PET-MAD's energies favour large dipoles more than r²SCAN's do, so it probably exaggerates differences between layers. The slab's free faces can set its gap. The melt's height is fixed by an assumed volume for each oxide, which the added thickness mostly repeats.", "caution": "Some of these results are doubtful; see the notes after them.", "zero_of_the_shifts": "The blank only adds HfO₂ to HfO₂, which should shift nothing, yet its vacuum step lies 0.41 ± 0.05 V from that of the stack with no layer, for an unknown cause. So the zero of these shifts is unsure by about that much, and those from the blank were mostly more negative than the measured ones. This layer's mean shift is negative from the blank and positive from the stack with no layer, so the calculation doesn't show which way it moves a threshold.", "cells": 128, "threshold_shift_V": {"mean": -0.107, "standard_error": 0.078}, "added_thickness_angstrom": {"mean": 4.381, "standard_error": 0.023}, "slab_gap_r2SCAN_plus_HSE06_opening_eV": {"mean": 4.202, "standard_error": 0.046}, "energy_per_cation_from_crystalline_oxide_eV": {"mean": 0.054, "standard_error": 0.02}, "single_cells_shifts_V": [0.22, 0.89, -0.59, 3.06, 0.11, 0.34, -1.22, -1.0, 0.55, -0.3, -0.77, -1.04, 0.5, 0.45, -0.46, 0.07, -0.43, -1.06, 0.56, -1.06, -0.05, -0.46, 0.86, 1.19, -0.45, 0.08, 0.07, 0.64, -0.92, 1.19, -0.29, 0.65, 0.79, 1.45, -0.83, -0.0, -0.71, 0.03, -0.44, -1.14, 1.08, -0.22, 1.56, 0.07, 0.55, -0.78, 1.58, 0.57, -0.08, -0.55, 1.25, 0.22, -1.37, 0.56, 0.6, -0.08, 1.57, -0.77, 0.42, -0.38, -0.28, -1.05, 0.97, -2.02, -0.85, -1.16, -1.43, -0.59, 0.0, 0.51, 0.07, -0.55, -0.33, -1.39, -0.79, -0.8, -0.35, -0.66, -1.56, 0.49, 0.58, 0.66, 0.46, -1.37, -0.47, -0.91, 0.35, 0.29, -0.76, 0.08, -0.64, -2.06, -0.14, -0.83, 0.02, -1.07, -0.86, 1.73, -1.42, 0.68, 0.36, -0.17, -1.35, -2.1, -0.67, 0.69, 0.73, 0.4, -1.71, -0.2, 0.39, 0.45, 0.0, 0.33, 0.23, -0.06, 0.92, -0.37, 0.06, 0.45, 1.7, -0.26, -0.03, 0.64, -0.81, -1.7, -0.7, 0.23], "report": "Means over 128 cells, each ± its standard error. Learned potentials melted, quenched and relaxed them, and r²SCAN relaxed their middles further.\nThreshold shift from the blank: −0.11 ± 0.08 V. Single cells scatter by 0.88 V, with quartiles of −0.77, −0.06 and +0.49 V.\nThat is a dipole of −0.03 ± 0.02 D for each added cation, counted positive where the hafnia's side is positive.\nFrom the stack with no layer, the shift would be +0.30 ± 0.08 V. At this dose that zero came nearer the measurements, on the three elements that were compared. The two zeros give opposite signs here.\nFormal ionic charges on the same atoms, with no electronic screening, would give +0.56 ± 0.39 V from the blank.\nIn 4 of the cells, HSE06 at fixed atoms moves the shift by +0.03 ± 0.03 V. That isn't included.\nNo measured shift was compared for Nb.\nNo measured shift was compared for Tm.\nNb: effective coordination number 4.6, with Nb–O bonds of 1.92 Å. Of its oxygens, 20% also bind Si and 45% Hf. Its depths have a standard deviation of 2.1 Å.\nTm: effective coordination number 5.4, with Tm–O bonds of 2.21 Å. Of its oxygens, 34% also bind Si and 40% Hf. Its depths have a standard deviation of 2.4 Å.\nAgainst the stack with no layer, Si–O–Si bridges change by −2.3 ± 0.2 a cell, and oxygens on just one Si by +4.7 ± 0.4. Against the blank, whose HfO₂ itself opens about two bridges, they change by +0.1 ± 0.2 and −0.1 ± 0.4.\nThickness added to the stack with no layer: +4.38 ± 0.02 Å. The melt was held 4.35 Å taller, by an assumed 40.0 Å³ for each added cation with its oxygen, so this thickness mostly repeats an input.\nGap of the whole slab: 4.20 ± 0.05 eV, against 5.10 in the blank. It is r²SCAN's mean of 3.08 eV, plus the 1.12 eV that HSE06 adds in 4 of the cells.\nIn r²SCAN the highest filled state lies 95% on O, with 28% in the two unmelted outer layers. In r²SCAN the lowest empty state lies 62% on Nb, 33% on O, with 2% in the two unmelted outer layers. A state's shares are as our DFT code divides it among the atoms, and another division would give other shares.\nEnergy to take in a cation from Nb₂O₅ (space group 15, relaxed in r²SCAN in VASP) and Tm₂O₃ (space group 206, relaxed in r²SCAN in VASP): +0.05 ± 0.02 eV. It includes what the fast quench leaves in the glass.\nThe learned potential is poor for open 4f shells, so it melted Lu in place of Tm, and only the DFT relaxation tells the two apart. There Tm is trivalent, with its 4f electrons held in the core, so their levels are left out of the gap.\nThe blank's layer has as many cations as this one. What HSE06 adds to the blank is taken from a blank with eight. No cell was tested for whether bonds still join the silica to the hafnia.\nr²SCAN's root mean square force on the melted atoms was 0.20 eV/Å before it relaxed them. The largest force left in a cell has a median of 0.10 eV/Å, and is at most 1.39.", "notes_on_the_results": {"known_limit": "Where our DFT code holds a lanthanide's 4f shell in the core, it uses pslibrary's PAW files with an added f projector. That projector was set by agreement with VASP, so a repeat in VASP isn't wholly independent. "}, "run_times": ["melt and quench of 2 cells with the learned potential PET-MAD, 64 runs (180 atoms): 2,581 to 5,042 s each on 4 vCPUs (AMD EPYC, Intel Xeon).", "r²SCAN relaxation in our DFT code, 128 runs (180 atoms): 157 to 736 s each on 16 vCPUs (AMD EPYC, Intel Xeon).", "HSE06 single point in our DFT code, 4 runs (180 atoms): 952 to 1,019 s each on 16 vCPUs (AMD EPYC)."]}